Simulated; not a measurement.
{"material": "amorphous Dy₀.₇Ta₀.₃O₁.₃₁N₀.₃₃ on 4H-SiC", "family": "amorphous insulators on GaN and silicon carbide", "design": {"channel": "4H-SiC", "host": "Dy", "guest": "Ta", "share": 0.3, "nitrogen": 0.2}, "what": "one cell of amorphous Dy₀.₇Ta₀.₃O₁.₃₁N₀.₃₃", "formula": "Dy26Ta11N11O50", "method": "Quenched from the melt with the learned potential PET-MAD, which also gave the vibrations, and relaxed with its cell in r²SCAN (our DFT code). The gap with vibrations is from one snapshot, so its difference from the gap at rest is noisy. A gap is at Γ. It passes over one filled level for every 20 anions, and up to as many empty ones that are spread over fewer than ten atoms. The optical permittivity is from r²SCAN in VASP.", "check_against_measurements": {"summary": "Barriers for holes were compared with 18 photoemission values from three groups, mostly of simple oxides on GaN. A change of insulator within one group's values was 0.63 eV off, against 1.03 eV for predicting no change, but among the metal oxides alone it was hardly better than predicting no change. Barriers for electrons failed the same check (1.6 eV off, no better than no change), and oxynitrides, the interface's own dipole and the other properties are unchecked.", "properties": {"barrier for holes": {"bar": "missed, with an error in a change of 0.63 eV, where 0.5 was allowed and predicting no change gives 1.03", "least_change_taken_as_resolved": "0.65 eV"}}, "failed": {"barrier for electrons": "an error in a change of 1.63 eV, against a bar of 0.50 and 1.60 for predicting no change"}}, "known_limit": "Against 12 measured cases on GaN and SiC, ten of this method's conduction edges were within about 0.8 eV, as often high as low. MgO's was about 3 eV too low, and that of an oxide of Al and Ti 1.5 eV too high. So a change in the barrier for electrons between insulators was no better than predicting none. Where our DFT code holds a lanthanide's 4f shell in the core, it uses pslibrary's PAW files with an added f projector. That projector was set by agreement with VASP, so a repeat in VASP isn't wholly independent.", "caveats": ["The learned potential treated Dy as Y. DFT has Dy with its 4f shell in the core, so the edges leave out any 4f levels.", "By our own rule, a cell is partly crystallised if its cations' strongest Bragg peak is over half a perfect crystal's. Glassy ones have 0.15 to 0.4 of it, and some lie between.", "The hybrid's gaps of these glasses can miss those of real films by about 2 eV either way. Silica's is 9.9 eV against a measured 8.9 (Afanas'ev and Stesmans, 2000), and MgO's barriers on GaN are 2.3 eV for holes and 0.1 for electrons, against a measured 1.2 and 2.8 (Supardan and colleagues, 2019)."], "quench_ps": 14.4, "partly_crystallised": false, "density_g_cm3": 8.747, "optical_permittivity_zz": 4.457, "gap_ev": {"r2scan": 3.438, "hse06": 4.342, "dielectric_dependent_pbe0": 4.886, "dielectric_dependent_pbe0_with_vibrations": 4.896}, "cations": {"Dy": {"anions_around": 6.654, "median_bond_angstrom": 2.324}, "Ta": {"anions_around": 5.545, "median_bond_angstrom": 1.992}}, "largest_force_left_ev_angstrom": 0.038, "structure_from_learned_potential": {"lattice_angstrom": [[11.114, 0.0, 0.0], [0.0, 11.114, 0.0], [0.0, 0.0, 11.114]], "sites_fractional": [["O", 0.7576, 0.8449, 0.7144], ["Dy", 0.1574, 0.0529, 0.3566], ["Dy", 0.4019, 0.4014, 0.8716], ["N", 0.6923, 0.1997, 0.5121], ["Dy", 0.0531, 0.3442, 0.3586], ["Dy", 0.9038, 0.1761, 0.5655], ["O", 0.0426, 0.4625, 0.6567], ["O", 0.0261, 0.2002, 0.731], ["Ta", 0.3781, 0.0439, 0.6234], ["O", 0.3425, 0.3732, 0.2043], ["O", 0.8247, 0.468, 0.0084], ["O", 0.0643, 0.4647, 0.1705], ["O", 0.3747, 0.8523, 0.9828], ["N", 0.0019, 0.2701, 0.9797], ["Ta", 0.5745, 0.2661, 0.0873], ["Dy", 0.219, 0.5532, 0.5799], ["O", 0.4653, 0.645, 0.3365], ["O", 0.8524, 0.9678, 0.1758], ["O", 0.686, 0.0199, 0.3434], ["Dy", 0.7163, 0.3676, 0.3869], ["O", 0.3464, 0.5698, 0.949], ["Dy", 0.7276, 0.1067, 0.8756], ["N", 0.2755, 0.0965, 0.7548], ["O", 0.8995, 0.0437, 0.9541], ["O", 0.3015, 0.4221, 0.7077], ["O", 0.3905, 0.21, 0.5666], ["O", 0.7714, 0.7408, 0.9646], ["O", 0.5383, 0.419, 0.0286], ["O", 0.5382, 0.2186, 0.8838], ["Dy", 0.1996, 0.2671, 0.6449], ["N", 0.5614, 0.0555, 0.6737], ["Dy", 0.924, 0.3664, 0.8107], ["O", 0.3334, 0.1598, 0.3129], ["Dy", 0.5597, 0.5761, 0.6134], ["N", 0.7475, 0.5976, 0.5218], ["O", 0.7435, 0.5277, 0.2592], ["O", 0.7929, 0.7987, 0.3835], ["Ta", 0.291, 0.2158, 0.1418], ["Dy", 0.9193, 0.8504, 0.0318], ["O", 0.0228, 0.893, 0.3973], ["Ta", 0.8791, 0.5043, 0.1604], ["Dy", 0.1083, 0.8363, 0.5788], ["Dy", 0.0849, 0.082, 0.8845], ["O", 0.0419, 0.8523, 0.8759], ["Dy", 0.9098, 0.1658, 0.1359], ["Ta", 0.9135, 0.5368, 0.5582], ["O", 0.1689, 0.7013, 0.7157], ["Dy", 0.9945, 0.6693, 0.8051], ["O", 0.125, 0.2069, 0.2068], ["O", 0.0061, 0.5506, 0.4119], ["Dy", 0.5861, 0.273, 0.67], ["Ta", 0.785, 0.7677, 0.5525], ["O", 0.1988, 0.7195, 0.4541], ["N", 0.452, 0.1424, 0.0975], ["O", 0.386, 0.6549, 0.6035], ["N", 0.3165, 0.9167, 0.2645], ["Dy", 0.401, 0.3276, 0.3974], ["Dy", 0.6429, 0.6973, 0.2819], ["O", 0.5773, 0.8634, 0.1987], ["Ta", 0.2538, 0.8725, 0.1176], ["O", 0.086, 0.878, 0.155], ["O", 0.0656, 0.5028, 0.9029], ["Ta", 0.5861, 0.858, 0.7345], ["O", 0.8381, 0.538, 0.7563], ["Dy", 0.3986, 0.5659, 0.1413], ["O", 0.8783, 0.3444, 0.2394], ["Dy", 0.4953, 0.0248, 0.2673], ["Dy", 0.5848, 0.8111, 0.0172], ["O", 0.8859, 0.3654, 0.5001], ["Dy", 0.6773, 0.5642, 0.9101], ["Dy", 0.4066, 0.0583, 0.9107], ["Dy", 0.0837, 0.7121, 0.2867], ["O", 0.2287, 0.3993, 0.4538], ["O", 0.2446, 0.6993, 0.1599], ["N", 0.2588, 0.2994, 0.9867], ["O", 0.5535, 0.4078, 0.5048], ["Dy", 0.3869, 0.7903, 0.4459], ["O", 0.2514, 0.9657, 0.5244], ["N", 0.9295, 0.1275, 0.349], ["Ta", 0.1117, 0.3898, 0.0179], ["N", 0.9445, 0.7124, 0.6024], ["N", 0.5521, 0.7121, 0.8143], ["O", 0.5969, 0.7949, 0.5592], ["O", 0.5825, 0.2871, 0.2576], ["Dy", 0.3415, 0.7174, 0.8185], ["O", 0.7786, 0.2415, 0.7452], ["O", 0.4045, 0.884, 0.7104], ["O", 0.8183, 0.9802, 0.5375], ["O", 0.9315, 0.6687, 0.1625], ["Ta", 0.8633, 0.9739, 0.3435], ["O", 0.1004, 0.1923, 0.4913], ["O", 0.4816, 0.9873, 0.4624], ["Ta", 0.6505, 0.0397, 0.5166], ["O", 0.2327, 0.0473, 0.0351], ["O", 0.7263, 0.1993, 0.0543], ["O", 0.573, 0.4534, 0.7668], ["O", 0.5763, 0.636, 0.0963], ["O", 0.5941, 0.9587, 0.8865]]}, "structure_after_r2scan": {"lattice_angstrom": [[11.068, -0.018, 0.019], [-0.018, 11.054, -0.108], [0.019, -0.108, 11.125]], "sites_fractional": [["O", 0.7571, 0.8514, 0.715], ["Dy", 0.1572, 0.0517, 0.3566], ["Dy", 0.4012, 0.4004, 0.8708], ["N", 0.6908, 0.1982, 0.5094], ["Dy", 0.0502, 0.3412, 0.3598], ["Dy", 0.9041, 0.1764, 0.5662], ["O", 0.0427, 0.4638, 0.6594], ["O", 0.0272, 0.2026, 0.7316], ["Ta", 0.3778, 0.047, 0.6256], ["O", 0.3422, 0.3722, 0.206], ["O", 0.8224, 0.4656, 0.0072], ["O", 0.0605, 0.469, 0.1748], ["O", 0.3761, 0.8501, 0.9832], ["N", 0.0038, 0.2735, 0.9822], ["Ta", 0.5725, 0.2628, 0.0812], ["Dy", 0.2174, 0.5559, 0.5763], ["O", 0.4689, 0.6446, 0.3309], ["O", 0.8514, 0.9672, 0.175], ["O", 0.6872, 0.0138, 0.345], ["Dy", 0.7141, 0.3631, 0.3851], ["O", 0.3516, 0.5711, 0.9484], ["Dy", 0.7303, 0.1053, 0.8724], ["N", 0.277, 0.1059, 0.756], ["O", 0.9019, 0.0445, 0.9546], ["O", 0.3046, 0.4312, 0.7065], ["O", 0.3899, 0.2114, 0.5663], ["O", 0.7753, 0.7421, 0.9597], ["O", 0.5349, 0.4186, 0.0323], ["O", 0.5411, 0.2179, 0.8899], ["Dy", 0.1998, 0.2724, 0.6436], ["N", 0.5612, 0.0581, 0.6752], ["Dy", 0.925, 0.3674, 0.8133], ["O", 0.3314, 0.1597, 0.3113], ["Dy", 0.5572, 0.5756, 0.6145], ["N", 0.7464, 0.597, 0.5254], ["O", 0.7353, 0.5212, 0.2577], ["O", 0.7956, 0.7964, 0.3852], ["Ta", 0.2888, 0.2126, 0.1403], ["Dy", 0.9223, 0.8534, 0.0291], ["O", 0.0239, 0.8921, 0.3958], ["Ta", 0.8739, 0.5017, 0.161], ["Dy", 0.1092, 0.8379, 0.5787], ["Dy", 0.0878, 0.0888, 0.8858], ["O", 0.0474, 0.8552, 0.8756], ["Dy", 0.9088, 0.1646, 0.1367], ["Ta", 0.9121, 0.5354, 0.561], ["O", 0.1685, 0.7035, 0.7133], ["Dy", 0.9957, 0.6705, 0.8048], ["O", 0.1217, 0.2035, 0.208], ["O", 0.0074, 0.5482, 0.4159], ["Dy", 0.5864, 0.2738, 0.6687], ["Ta", 0.7862, 0.7684, 0.5537], ["O", 0.1987, 0.7201, 0.4511], ["N", 0.4488, 0.1384, 0.0958], ["O", 0.385, 0.6608, 0.5991], ["N", 0.3163, 0.9168, 0.2643], ["Dy", 0.4, 0.3271, 0.3971], ["Dy", 0.6474, 0.6983, 0.2775], ["O", 0.5743, 0.8632, 0.1985], ["Ta", 0.2543, 0.8676, 0.1187], ["O", 0.0857, 0.8723, 0.1551], ["O", 0.0676, 0.5065, 0.9055], ["Ta", 0.5842, 0.8586, 0.7342], ["O", 0.8387, 0.5385, 0.7569], ["Dy", 0.4044, 0.5618, 0.1406], ["O", 0.8771, 0.3429, 0.2404], ["Dy", 0.4975, 0.0297, 0.2676], ["Dy", 0.5871, 0.8119, 0.0167], ["O", 0.8838, 0.3634, 0.4997], ["Dy", 0.6789, 0.5645, 0.9077], ["Dy", 0.4061, 0.0527, 0.9091], ["Dy", 0.0815, 0.7078, 0.2851], ["O", 0.2272, 0.396, 0.4555], ["O", 0.2453, 0.6946, 0.1596], ["N", 0.2587, 0.3016, 0.9894], ["O", 0.5531, 0.407, 0.5051], ["Dy", 0.3876, 0.791, 0.4401], ["O", 0.2529, 0.9661, 0.525], ["N", 0.9287, 0.1283, 0.3499], ["Ta", 0.1126, 0.3951, 0.0211], ["N", 0.9451, 0.7132, 0.6031], ["N", 0.5524, 0.7116, 0.8109], ["O", 0.5958, 0.798, 0.5594], ["O", 0.5825, 0.2764, 0.2553], ["Dy", 0.3402, 0.7165, 0.8176], ["O", 0.779, 0.2423, 0.744], ["O", 0.4023, 0.8906, 0.7212], ["O", 0.8206, 0.9817, 0.5379], ["O", 0.9198, 0.6685, 0.1686], ["Ta", 0.8646, 0.9726, 0.3426], ["O", 0.1005, 0.1915, 0.4924], ["O", 0.4808, 0.988, 0.4617], ["Ta", 0.6502, 0.0377, 0.5172], ["O", 0.2317, 0.046, 0.0359], ["O", 0.7268, 0.1966, 0.0522], ["O", 0.573, 0.4531, 0.7678], ["O", 0.5832, 0.636, 0.0921], ["O", 0.5948, 0.9593, 0.8876]]}, "run_times": ["r²SCAN and HSE06 on the channel's crystal in our DFT code (8 atoms): 8 s on 16 vCPUs (Intel Xeon).", "melt, quench and vibrations of the glass with PET-MAD, 6 runs (98 atoms): 1,190 to 1,310 s each on 4 vCPUs (Intel Xeon).", "r²SCAN relaxation of the glass in our DFT code, 6 runs (98 atoms): 149 to 1,296 s each on 16 vCPUs (Intel Xeon).", "levels of the glass in our DFT code, once with HSE06 and twice with dielectric-dependent PBE0, 6 runs (98 atoms): 346 to 467 s each on 16 vCPUs (Intel Xeon).", "melt and quench of the insulator on the channel with PET-MAD, 10 runs (274 atoms): 552 to 1,794 s each on 16 vCPUs (AMD EPYC, Intel Xeon).", "r²SCAN relaxation of the stack in our DFT code, 10 runs (370 atoms): 168 to 828 s each on 16 vCPUs (Intel Xeon)."]}